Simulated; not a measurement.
{"formula": "BaMoO4", "space_group": "I4_1/a", "property": "the optical frequencies, with the atoms that move in each", "method": {"name": "lattice dynamics at Γ, starting from the crystal as relaxed in rev-vdW-DF2", "program": "VASP 6.6.1", "run_in": "rev-vdW-DF2", "as_run": ["VASP calculated the vibrations at Γ from displacements in rev-vdW-DF2, for the relaxed crystal."], "in_general": "The harmonic frequencies at the zone centre of the primitive cell are calculated in the ground state's own method and magnetic order, for a metal or an insulator. They leave out the longitudinal shift, anharmonicity and the rest of the zone, so they can't show that a crystal is stable. Against 15 or more crystals' measurements, r²SCAN's and HSE06's highest frequency was typically 2 or 3% off, more if soft. Our DFT code gives the force constants, or VASP the forces on displaced atoms, from which our own scripts take them. The scripts impose the crystal's symmetry and the acoustic sum rule, and find the modes."}, "notes": ["VASP calculated the vibrations at Γ from displacements in rev-vdW-DF2, for the relaxed crystal."], "values": {"lowest_optical_vibration_at_Γ_in_cm⁻¹": 77, "highest_vibration_at_Γ_without_the_longitudinal_shift_in_cm⁻¹": 878}, "structure": {"origin_choice": 2, "cell": {"a": 5.605, "c": 12.764}, "sites": [["Ba", "4a", 0, 0.25, 0.125], ["Mo", "4b", 0, 0.25, 0.625], ["O", "16f", 0.122, 0.016, 0.7029]], "relaxed_in": "rev-vdW-DF2", "starting_structure": "a measured one from the Crystallography Open Database"}, "notes_on_the_results": {"notes": ["Optical vibrations at Γ in cm⁻¹, each with the element that has the largest share of its kinetic energy: 77 (53% Mo), 78 (×2, 66% Ba), 97 (×2, 67% O), 110 (×2, 39% Mo), 126 (53% Ba), 133 (74% Ba), 144 (×2, 51% O), 148 (100% O), 193 (×2, 82% O), 199 (100% O), 271 (86% O), 308 (×2, 82% O), 313 (100% O), 316 (100% O), 336 (92% O), 349 (×2, 89% O), 362 (97% O), 365 (100% O), 782 (×2, 78% O), 785 (81% O), 795 (×2, 78% O), 822 (78% O), 877 (100% O), 878 (100% O). In a polar crystal these are the transverse frequencies.", "Each element's frequency in cm⁻¹, if one of its atoms moved in every primitive cell, all in step, with the other atoms held, as a root mean square over sites and directions: Ba 100, Mo 394 and O 486. The root mean square of all the frequencies at Γ, with the three acoustic ones as zero, is 431 cm⁻¹."]}, "run_times": {"this_calculation": ["VASP, rev-vdW-DF2 forces in one displaced cell for Γ phonons, 10 runs (12 atoms, 4×4×4 k-mesh): 90 s to 3.1 min each on 16 vCPUs, summing to 25 min."]}}